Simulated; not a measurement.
{"film": "amorphous InGaZnO₄ of low density (5.53 g/cm³)", "defect": "one added H", "method": "Plane-wave PAW DFT in VASP 6.6.1, with the potentials In_d, Ga_d_GW, Zn, O and H, at 450 eV, in a periodic amorphous cell of about 72 metal atoms, made self-consistent at the one k-point (¼, ¼, ¼). Each run begins with a rough one in PBEsol, which in a charged cell gives a BRMIX warning, as it starts from neutral atoms. Every run is a single point at a structure that r²SCAN relaxed in our DFT code, in a cell that a learned potential had quenched. A defect's structure is a minimum from a search about one site. It needn't be the lowest there, nor its charge the stable one. The cell has one defect for about 100 O, and a uniform background cancels any charge. Its O are matched to the perfect film's by the least movement, which also names any vacant site, and a distance from the defect is from the nearest of that site and its H. r²SCAN and LAK are meta-GGAs, and HSE06 is a screened hybrid. A quadrupole coupling, as NMR sees it, is C_Q = eQV_zz/h, where V_zz is the largest principal value in size of the electric field gradient at the nucleus, with the atoms at rest and no spin. η is that tensor's asymmetry, from 0 to 1, and near 1 the sign of C_Q means little. Q is 2.85783 for ²H, −25.58 for ¹⁷O, 772 for ¹¹⁵In, 107 for ⁷¹Ga and 122 for ⁶⁷Zn, in mb (Pyykkö, Mol. Phys. 116, 1328, 2018), the last good to 8%. The cores are frozen, so their polarisation is left out. The atoms described are any H, any hydroxyl's O, the nearest metal to any H on metal and, where electrons are trapped, the nearby metal or pair of metals whose spheres gain most s electrons in r²SCAN. Beside an H, those must also match the metals that hold the electrons in our DFT code. If that leaves no O or no metal, the most changed one is added, which is that within 4 Å whose 1s level the defect moves most, up or down. In, Ga and Zn count as bonded to O within 2.65, 2.35 and 2.5 Å, and to H within 2.45, 2.2 and 2.25, and H to O within 1.3.", "film's_making": "The film is modelled by 8 cubic, periodic and stoichiometric cells of 168 atoms, with no surface and no hydrogen of their own. A learned potential cooled each from a melt, at 10 K/ps from 1,900 to 700 K, in a swollen box that it then released, which left it less dense, with wider voids. r²SCAN relaxed the cells to zero pressure, though a cube keeps a shear stress of about 1 GPa, and aged them: it put a vacancy (neutral, and +2) or a proton at each O, or a hydride beside each metal atom, relaxed, undid that and relaxed again, and kept any form that was over 0.04 eV lower with no O–O or metal–metal bond. A wider search can still find lower ones. A sputtered or ALD film isn't made so, and its structure may differ.", "known_errors": "Against PySCF's r²SCAN with all electrons in 11 small molecules, the gradients at In, Ga and Zn were on average 10 to 12% too small with the usual potentials, and 2 to 4% with semicore ones, which free the next s and p shells. With either they were about 4% too small at O, and 3% too large at H. In four cells of amorphous InGaZnO₄, semicore potentials raised In's by 10%, Ga's by 9% and Zn's by 4%. No value here is corrected for that. In five defects' cells with the usual potentials, a cutoff of 600 eV or four k-points moved an element's in r²SCAN by under 1% on average. No larger cell was tried, and no second code has repeated a film.", "lab_check": "Against seven measured couplings of Zn, Ga and O in crystalline oxides and hydroxides, r²SCAN's median miss was 20%, which misses our bar of 15%, LAK's 20% and HSE06's 18%. r²SCAN's were 20 to 26% too small at three Ga, 43% at the one Zn, and up to 17% too large at three O. With semicore potentials, which we tried afterwards, its median miss was 18%. We found none at In or H, or in a film.", "series": "Quadrupole couplings: added H atoms in amorphous InGaZnO₄ of low density (5.53 g/cm³)", "cell": {"name": "cell 2, site 81", "atoms_with_no_defect": "In24 Ga24 Zn24 O96", "side_Å": 12.94, "film's_density_g/cm³": 5.53}, "charge": "+1", "hydrogen_is": "a hydroxyl", "atoms_within_4_Å_of_the_defect_or_described_below,_by_their_numbers_in_this_cell,_xyz_in_Å": "H 168: 0.00 0.00 0.00; O 81: -0.59 -0.12 -0.78; O 130: 1.04 0.10 1.27; Ga 35: 0.63 1.94 1.39; In 3: 2.42 -1.09 0.11; In 15: -2.24 -1.37 -0.45; In 6: -0.86 1.14 -2.45; O 92: 1.29 -2.30 -1.18; O 77: -1.19 2.12 1.83; Zn 62: -2.07 0.32 2.25; O 124: -3.19 -0.02 0.83; O 164: 0.97 3.17 0.09; Ga 39: 0.28 -1.91 -2.70; Zn 50: 0.83 -0.72 3.25; O 94: -1.40 -2.39 -2.12; O 95: -1.58 -3.02 0.76; O 87: 0.87 2.24 -2.60; O 137: -2.12 2.45 -1.44; Zn 67: 0.11 -3.56 -0.33; O 123: 0.18 -0.40 -3.74; O 139: -0.98 -0.23 3.67; O 82: 3.55 -0.15 -1.42", "nuclei": [{"nucleus": "²H of atom 168", "is": "a hydroxyl's H", "neighbours_(and_how_many_O_each_metal_has)": "nearest O at 0.990 and 1.65 Å; its O has In at 2.10 Å (5 O), In at 2.10 Å (6 O)", "C_Q_MHz": {"r²SCAN": 0.212, "LAK": 0.21, "HSE06": 0.212}, "η": {"r²SCAN": 0.04, "LAK": 0.04, "HSE06": 0.04}}, {"nucleus": "¹⁷O of atom 81", "is": "a hydroxyl's O", "neighbours_(and_how_many_O_each_metal_has)": "In at 2.10 Å (5 O), In at 2.10 Å (6 O); H at 0.990 Å", "from_the_defect_Å": 0.99, "in_the_perfect_film": "Ga at 1.89 Å (4 O), In at 2.10 Å (5 O), In at 2.11 Å (6 O)", "moved_from_there_Å": 0.33, "in_the_perfect_film_in_r²SCAN": {"C_Q_MHz": 4.72, "η": 0.47}, "C_Q_MHz": {"r²SCAN": 6.15, "LAK": 6.01, "HSE06": 6.29}, "η": {"r²SCAN": 0.82, "LAK": 0.9, "HSE06": 0.8}}, {"nucleus": "¹¹⁵In of atom 15", "is": "the most changed metal within 4 Å", "neighbours": "O at 2.09, 2.10, 2.10, 2.12 and 2.15 Å; nearest metal Zn at 3.19 Å", "from_the_defect_Å": 2.67, "in_the_perfect_film": "O at 2.06, 2.10, 2.11, 2.17 and 2.23 Å; nearest metal Zn at 3.05 Å", "moved_from_there_Å": 0.23, "in_the_perfect_film_in_r²SCAN": {"C_Q_MHz": 297, "η": 0.67}, "C_Q_MHz": {"r²SCAN": 275, "LAK": 271, "HSE06": 289}, "η": {"r²SCAN": 0.21, "LAK": 0.21, "HSE06": 0.23}}], "other_atoms_within_4_Å": {"columns": "the atom (and its neighbours), its distance from the defect in Å, C_Q in MHz in the perfect film in r²SCAN, the same here in r²SCAN, LAK and HSE06, and η here in r²SCAN", "rows": ["O 130 (InGaZn, was InGaZn2) 1.64 3.80 4.04 3.88 -4.25 1.00", "Ga 35 (4 O) 2.46 -16.6 13.2 13.1 13.8 0.22", "In 3 (5 O) 2.66 -98 98 96 103 0.82", "In 6 (6 O) 2.83 -167 195 196 207 0.86", "O 92 (InGaZn, was InGaZn2) 2.89 3.30 3.82 3.60 3.94 0.12", "O 77 (InGaZn2) 3.05 -1.94 -2.68 -2.54 -2.77 0.66", "Zn 62 (3 O, was 4 O) 3.08 42.3 49.6 50.1 50.2 0.81", "O 124 (In2Zn) 3.30 5.45 5.54 5.13 5.79 0.21", "O 164 (Ga2Zn) 3.32 -5.31 -5.12 -4.75 -5.39 0.78", "Ga 39 (4 O) 3.32 -18.6 16.4 16.4 17.0 0.95", "Zn 50 (4 O) 3.43 24.0 25.0 25.3 25.4 0.20", "O 94 (InGaZn, was InGaZn2) 3.48 3.90 3.62 3.38 3.76 0.93", "O 95 (In2GaZn) 3.49 2.77 2.85 2.65 3.02 0.55", "O 87 (In2Ga) 3.54 5.40 5.50 5.01 5.75 0.45", "O 137 (In2Ga) 3.55 4.36 4.61 4.21 4.87 0.30", "Zn 67 (4 O, was 5 O) 3.58 -17.8 -18.5 -18.8 -19.4 0.55", "O 123 (In2GaZn, was InGaZn) 3.76 4.76 4.53 4.17 4.76 0.42", "O 139 (GaZn2) 3.81 5.34 5.48 5.11 5.67 0.30", "O 82 (InZn2) 3.83 4.49 4.47 4.21 4.56 0.39"]}, "run_times": ["r²SCAN ground state, with core levels and field gradients, in VASP, 2 runs (168 to 169 atoms): 1,000 to 1,280 s each on 16 vCPUs (AMD EPYC, Intel Xeon).", "LAK ground state, with core levels and field gradients, in VASP (169 atoms): 960 s on 16 vCPUs (Intel Xeon).", "HSE06 ground state, with core levels and field gradients, in VASP (169 atoms): 4,284 s on 16 vCPUs (AMD EPYC)."]}